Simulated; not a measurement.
{"formula": "Ra2Cu2PuSe5", "space_group": "C2/m", "property": "magnetic ground state among collinear orders", "method": {"name": "r²SCAN+rVV10", "program": "dft", "known_error": "On compounds of Ce, Yb and the actinides in our tests, it told rightly whether a magnet has a net moment or is an antiferromagnet in 29 of 41, and gave moments to 30 of 43 that have no magnetic order."}, "notes": ["The moments are spins alone, and a site's is that within a sphere whose radius is about 0.4 of its atom's shortest bond.", "A label such as Se2 counts that element's sites, in the structure's order.", "The values with spin–orbit coupling rest on a further run, with no atom moved and the spins started along c. All the others leave it out. A small change in an actinide's spin doesn't show that the coupling matters little.", "Nearly all the compounds of Ra from which the hull is built are copies of like elements' compounds, so a missing competing phase is likelier than usual.", "A partly filled 5f shell has several states in r²SCAN, and a calculation can end in one that is up to 0.1 eV per atom above the lowest, with another gap and another ranking of the magnetic orders.", "The moments on plutonium are the spins alone, without the orbital moment, which opposes the spin and is usually as large or larger. The real moments on plutonium, and their order, may be quite different, or they may vanish. With five 5f electrons plutonium's real moment is about 1 μB at most, and with six it is zero, so a larger spin here doesn't mean a larger real moment.", "r²SCAN puts the filled 5f levels of plutonium too high and the empty ones too low, so the real gap may be much wider than r²SCAN's.", "The ground state's band edges weren't searched for again with spin–orbit coupling, so its gap with that may be too wide. The ground state's two gaps alone don't show whether spin–orbit coupling has inverted the bands."], "caution": "Some of these results are doubtful; see the notes after them.", "structure": {"cell": {"a": 14.336, "b": 4.268, "c": 9.738, "beta": 115.6}, "sites": [["Ra", "4i", 0.1775, 0, 0.702], ["Cu", "4i", 0.4503, 0, 0.7092], ["Pu", "2a", 0, 0, 0], ["Se", "2d", 0, 0.5, 0.5], ["Se", "4i", 0.1417, 0, 0.31], ["Se", "4i", 0.3872, 0, 0.0612]], "relaxed_in": "r²SCAN+rVV10", "starting_structure": "a guess, made by putting other elements into another crystal's structure, with its cell estimated from like compounds, by learned potentials and a fit to DFT's volumes"}, "values": {"magnetic_order": "antiferromagnetic", "kind_of_order_is_decided_in_this_method": null, "net_moment_μB_per_formula_unit": 0.0, "site_moments_μB": {"Pu": [4.42, -4.42], "Se2": [0.07, -0.07]}, "with_spin_orbit": {"sizes_of_spin_moments_μB": {"Pu": 4.16}}, "without_it_on_the_same_k_points": {"sizes_of_spin_moments_μB": {"Pu": 4.42}}, "list_of_orders": null}, "ground_state": {"method": "r²SCAN+rVV10", "program": "dft", "energy_above_hull_meV_per_atom": 0}, "notes_on_the_results": {"notes": ["Spins are opposed in all of the Pu–Pu pairs at 4.27 Å. The spins form alternating (1 1 −1) layers, 3.9 Å apart.", "This is the lowest state found from five collinear starts. With the two compared states relaxed and with the full k-points, this state lies 1.7 meV per Pu below parallel spins.", "The runs that ranked the magnetic orders may have filled the f orbitals differently, so the energies of the first, rougher runs aren't listed.", "In its magnetic order, a distortion shifts atoms by up to 0.01 Å, which is averaged out in the structure that is given.", "A run with spin–orbit coupling can settle in several states, so it was started both afresh and from the saved density of a run without the coupling. The two ended 2 meV per Pu atom apart, which is too close to rank. The values with the coupling are those of the fresh start, and the start from the density had a gap of 0.11 eV. These starts can't rule out a still lower state. Each run that read the density was on the DFT code, and its time includes a repeat of the run that saved it."]}}